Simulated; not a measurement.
{"formula": "FeAu2ScO6", "space_group": "C2/c", "property": "effective masses", "method": {"name": "r²SCAN+U without spin–orbit coupling or phonons, as the bare bands' conductivity masses, averaged over each edge's carriers at 300 K", "program": "The DFT code and BoltzTraP2 26.3.1", "known_error": "We have no test on magnets, whose masses depend strongly on the functional and the U."}, "notes": ["A carrier's mass is the harmonic mean over directions.", "The distance to the next band is the least at one k-point, among the states within 0.1 eV of the edge.", "The moments are held in their order, which a real crystal may have lost at 300 K. Another order, even of nearly the same energy, can halve or double a heavy mass.", "These masses can depend strongly on the U, and with the same U two codes differed by a quarter in one of our tests. Real carriers in such a crystal may hop as small polarons, which are left out.", "Coordinates of k are in the reciprocal axes of the conventional cell.", "The remaining notes are on the crystal's structure and ground state.", "In our tests on oxides, the gap in r²SCAN with a U missed measured ones by 0.5 eV on average, and was about as often too wide as too narrow.", "r²SCAN+U can choose the wrong magnetic order, or give one to a crystal that really has none."], "caution": "Some of these results are doubtful; see the notes after them.", "values": {"electron_mass_mₑ": 1.0, "electron_masses_by_direction_mₑ": {"along b": 0.46, "at 6° from a": 1.6, "at 6° from the normal to the ab plane": 16}, "electron_density_of_states_mass_mₑ": 1.8, "effective_density_of_conduction_states_at_300_K_per_cm3": 6.2e+19, "conduction_bottom_at": "zone-boundary point k = (0, 0, 0.5)", "distance_to_the_next_conduction_band_of_its_spin_eV": 0.25, "hole_mass_mₑ": 2.5, "hole_masses_by_direction_mₑ": {"along b": 1.0, "along c": 7.2, "normal to the bc plane": 26}, "hole_density_of_states_mass_mₑ": 6.1, "effective_density_of_valence_states_at_300_K_per_cm3": 3.7e+20, "valence_top_at": "zone-boundary point k = (1, 0, −0.5)", "distance_to_the_next_valence_band_of_its_spin_eV": 0.0}, "structure": {"cell": {"a": 11.655, "b": 7.42, "c": 5.869, "beta": 104.79}, "sites": [["Fe", "4e", 0, 0.1897, 0.25], ["Au", "8f", 0.243, 0.1354, 0.7395], ["Sc", "4e", 0, 0.6251, 0.25], ["O", "8f", 0.0743, 0.1859, 0.585], ["O", "8f", 0.0869, 0.413, 0.1261], ["O", "8f", 0.1776, 0.1169, 0.2182]], "relaxed_in": "r²SCAN+U (U = 2.5 eV on Fe)", "starting_structure": "a calculated one from the Alexandria database"}, "ground_state": {"method": "r²SCAN+U", "program": "dft", "energy_above_hull_meV_per_atom": 133, "magnetic_order": "antiferromagnetic"}, "notes_on_the_results": {"notes": ["HSE06 puts the valence top at zone-boundary point k = (0, 0, 0.5), so the holes' masses may differ from these.", "The gap of these bands, 0.96 eV, is well under HSE06's, 2.11, but HSE06 can overstate the gaps of such compounds, so either may be the nearer."]}, "run_times": {"this_property": ["r²SCAN+U single point with band energies, 5 runs (20 atoms, 168 k-points, spin-polarised): from 48 s (bands at 67 k-points) to 2.3 min (bands at 320 k-points) on 16 vCPUs (AMD EPYC), summing to 8.4 min.", "BoltzTraP2, band interpolation and Boltzmann transport (20 atoms, 10 bands, 571 irreducible k-points): 12 s on 4 vCPUs (Intel Xeon).", "Together these used 2.3 vCPU-hours."]}}